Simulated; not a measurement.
{"material": "amorphous Be₀.₇Y₀.₃O₁.₁₅ on GaN", "family": "amorphous insulators on GaN and silicon carbide", "design": {"channel": "GaN", "host": "Be", "guest": "Y", "share": 0.3, "nitrogen": 0}, "what": "one periodic stack of amorphous Be₀.₇Y₀.₃O₁.₁₅ and GaN(0001), with two interfaces", "formula": "Be42Ga120Y18H18N120O78", "method": "Quenched from the melt with the learned potential PET-MAD, and partly relaxed in r²SCAN with the channel's inner planes held. The barriers use this stack's line-up, HSE06 edges for the channel, and dielectric-dependent PBE0 edges for the vibrating glass. The channel is two mirrored halves, whose backs are capped with hydrogen and face each other across a gap.", "check_against_measurements": {"summary": "Barriers for holes were compared with 18 photoemission values from three groups, mostly of simple oxides on GaN. A change of insulator within one group's values was 0.63 eV off, against 1.03 eV for predicting no change, but among the metal oxides alone it was hardly better than predicting no change. Barriers for electrons failed the same check (1.6 eV off, no better than no change), and oxynitrides, the interface's own dipole and the other properties are unchecked.", "properties": {"barrier for holes": {"bar": "missed, with an error in a change of 0.63 eV, where 0.5 was allowed and predicting no change gives 1.03", "least_change_taken_as_resolved": "0.65 eV"}}, "failed": {"barrier for electrons": "an error in a change of 1.63 eV, against a bar of 0.50 and 1.60 for predicting no change"}}, "known_limit": "Against 12 measured cases on GaN and SiC, ten of this method's conduction edges were within about 0.8 eV, as often high as low. MgO's was about 3 eV too low, and that of an oxide of Al and Ti 1.5 eV too high. So a change in the barrier for electrons between insulators was no better than predicting none.", "caveats": ["By our own rule, a cell is partly crystallised if its cations' strongest Bragg peak is over half a perfect crystal's. Glassy ones have 0.15 to 0.4 of it, and some lie between.", "The hybrid's gaps of these glasses can miss those of real films by about 2 eV either way. Silica's is 9.9 eV against a measured 8.9 (Afanas'ev and Stesmans, 2000), and MgO's barriers on GaN are 2.3 eV for holes and 0.1 for electrons, against a measured 1.2 and 2.8 (Supardan and colleagues, 2019)."], "quench_ps": 13.8, "partly_crystallised": false, "strongest_bragg_peak_of_the_cations": 0.19, "barriers_ev": {"electrons": 2.109, "holes": 1.677}, "r2scan_gap_at_one_k_point_ev": 2.195, "largest_force_left_ev_angstrom": 0.043, "structure_from_learned_potential": {"lattice_angstrom": [[9.567, 5.524, 0.0], [-9.567, 5.524, 0.0], [0.0, 0.0, 44.46]], "sites_fractional": [["Ga", 0.995, 0.4922, 0.6287], ["Ga", 0.1635, 0.8265, 0.6277], ["Ga", 0.0026, 0.9977, 0.6272], ["Ga", 0.1636, 0.3269, 0.6318], ["Ga", 0.3366, 0.6599, 0.6307], ["Ga", 0.3374, 0.1697, 0.6313], ["Ga", 0.4987, 0.493, 0.6339], ["Ga", 0.6658, 0.8293, 0.6311], ["Ga", 0.4998, 0.9913, 0.6304], ["Ga", 0.6691, 0.3317, 0.6336], ["Ga", 0.8382, 0.6714, 0.6328], ["Ga", 0.8286, 0.1577, 0.6315], ["N", 0.1682, 0.6592, 0.6166], ["N", 0.3339, 0.9983, 0.6174], ["N", 0.1713, 0.1675, 0.6159], ["N", 0.3322, 0.4924, 0.6175], ["N", 0.4994, 0.8261, 0.6155], ["N", 0.5047, 0.3328, 0.617], ["N", 0.6656, 0.6614, 0.6185], ["N", 0.8312, 0.9951, 0.6163], ["N", 0.6648, 0.1624, 0.6176], ["N", 0.8322, 0.5011, 0.6175], ["N", 0.9992, 0.8286, 0.6141], ["N", 0.9957, 0.3249, 0.6158], ["Ga", 0.1672, 0.6652, 0.5723], ["Ga", 0.334, 0.0009, 0.5729], ["Ga", 0.1682, 0.1678, 0.5724], ["Ga", 0.3335, 0.4986, 0.5733], ["Ga", 0.5, 0.8323, 0.5722], ["Ga", 0.5012, 0.3339, 0.5733], ["Ga", 0.6665, 0.6654, 0.5738], ["Ga", 0.8323, 0.9995, 0.5724], ["Ga", 0.6669, 0.167, 0.5733], ["Ga", 0.8323, 0.5004, 0.5732], ["Ga", 0.9991, 0.8319, 0.5714], ["Ga", 0.9996, 0.3317, 0.5724], ["N", 0.0, 0.5, 0.5583], ["N", 0.1667, 0.8333, 0.5583], ["N", 0.0, 0.0, 0.5583], ["N", 0.1667, 0.3333, 0.5583], ["N", 0.3333, 0.6667, 0.5583], ["N", 0.3333, 0.1667, 0.5583], ["N", 0.5, 0.5, 0.5583], ["N", 0.6667, 0.8333, 0.5583], ["N", 0.5, 0.0, 0.5583], ["N", 0.6667, 0.3333, 0.5583], ["N", 0.8333, 0.6667, 0.5583], ["N", 0.8333, 0.1667, 0.5583], ["Ga", 0.0, 0.5, 0.5142], ["Ga", 0.1667, 0.8333, 0.5142], ["Ga", 0.0, 0.0, 0.5142], ["Ga", 0.1667, 0.3333, 0.5142], ["Ga", 0.3333, 0.6667, 0.5142], ["Ga", 0.3333, 0.1667, 0.5142], ["Ga", 0.5, 0.5, 0.5142], ["Ga", 0.6667, 0.8333, 0.5142], ["Ga", 0.5, 0.0, 0.5142], ["Ga", 0.6667, 0.3333, 0.5142], ["Ga", 0.8333, 0.6667, 0.5142], ["Ga", 0.8333, 0.1667, 0.5142], ["N", 0.1667, 0.6667, 0.4998], ["N", 0.3333, 1.0, 0.4998], ["N", 0.1667, 0.1667, 0.4998], ["N", 0.3333, 0.5, 0.4998], ["N", 0.5, 0.8333, 0.4998], ["N", 0.5, 0.3333, 0.4998], ["N", 0.6667, 0.6667, 0.4998], ["N", 0.8333, 1.0, 0.4998], ["N", 0.6667, 0.1667, 0.4998], ["N", 0.8333, 0.5, 0.4998], ["N", 0.0, 0.8333, 0.4998], ["N", 1.0, 0.3333, 0.4998], ["Ga", 0.1667, 0.6667, 0.4558], ["Ga", 0.3333, 1.0, 0.4558], ["Ga", 0.1667, 0.1667, 0.4558], ["Ga", 0.3333, 0.5, 0.4558], ["Ga", 0.5, 0.8333, 0.4558], ["Ga", 0.5, 0.3333, 0.4558], ["Ga", 0.6667, 0.6667, 0.4558], ["Ga", 0.8333, 1.0, 0.4558], ["Ga", 0.6667, 0.1667, 0.4558], ["Ga", 0.8333, 0.5, 0.4558], ["Ga", 0.0, 0.8333, 0.4558], ["Ga", 1.0, 0.3333, 0.4558], ["N", 0.0, 0.5, 0.4414], ["N", 0.1667, 0.8333, 0.4414], ["N", 0.0, 0.0, 0.4414], ["N", 0.1667, 0.3333, 0.4414], ["N", 0.3333, 0.6667, 0.4414], ["N", 0.3333, 0.1667, 0.4414], ["N", 0.5, 0.5, 0.4414], ["N", 0.6667, 0.8333, 0.4414], ["N", 0.5, 0.0, 0.4414], ["N", 0.6667, 0.3333, 0.4414], ["N", 0.8333, 0.6667, 0.4414], ["N", 0.8333, 0.1667, 0.4414], ["Ga", 0.0, 0.5, 0.3974], ["Ga", 0.1667, 0.8333, 0.3974], ["Ga", 0.0, 0.0, 0.3974], ["Ga", 0.1667, 0.3333, 0.3974], ["Ga", 0.3333, 0.6667, 0.3974], ["Ga", 0.3333, 0.1667, 0.3974], ["Ga", 0.5, 0.5, 0.3974], ["Ga", 0.6667, 0.8333, 0.3974], ["Ga", 0.5, 0.0, 0.3974], ["Ga", 0.6667, 0.3333, 0.3974], ["Ga", 0.8333, 0.6667, 0.3974], ["Ga", 0.8333, 0.1667, 0.3974], ["N", 0.1667, 0.6667, 0.383], ["N", 0.3333, 1.0, 0.383], ["N", 0.1667, 0.1667, 0.383], ["N", 0.3333, 0.5, 0.383], ["N", 0.5, 0.8333, 0.383], ["N", 0.5, 0.3333, 0.383], ["N", 0.6667, 0.6667, 0.383], ["N", 0.8333, 1.0, 0.383], ["N", 0.6667, 0.1667, 0.383], ["N", 0.8333, 0.5, 0.383], ["N", 0.0, 0.8333, 0.383], ["N", 1.0, 0.3333, 0.383], ["H", 0.3333, 1.0, 0.3601], ["H", 0.1667, 0.1667, 0.3601], ["H", 0.3333, 0.5, 0.3601], ["H", 0.5, 0.8333, 0.3601], ["H", 0.6667, 0.6667, 0.3601], ["H", 0.6667, 0.1667, 0.3601], ["H", 0.8333, 0.5, 0.3601], ["H", 0.0, 0.8333, 0.3601], ["H", 1.0, 0.3333, 0.3601], ["Ga", 0.9959, 0.5024, 0.0005], ["Ga", 0.1702, 0.8433, 0.0005], ["Ga", 0.9975, 0.9965, 0.0011], ["Ga", 0.1622, 0.332, 0.9989], ["Ga", 0.3341, 0.6702, 0.9984], ["Ga", 0.3394, 0.1701, 0.0006], ["Ga", 0.5, 0.4956, 0.0014], ["Ga", 0.6679, 0.8282, 0.0021], ["Ga", 0.4946, 0.9982, 0.0018], ["Ga", 0.6667, 0.3341, 0.9992], ["Ga", 0.8291, 0.6634, 0.9978], ["Ga", 0.8345, 0.161, 0.002], ["N", 0.1675, 0.671, 0.0132], ["N", 0.3354, 0.0034, 0.0168], ["N", 0.1673, 0.1669, 0.0131], ["N", 0.3309, 0.5001, 0.0127], ["N", 0.5009, 0.833, 0.0141], ["N", 0.5034, 0.3334, 0.0162], ["N", 0.6659, 0.6622, 0.0157], ["N", 0.8328, 0.9966, 0.0162], ["N", 0.6666, 0.1653, 0.013], ["N", 0.8298, 0.4998, 0.0146], ["N", 0.9957, 0.8278, 0.0141], ["N", 0.9969, 0.334, 0.0146], ["Ga", 0.1671, 0.6676, 0.0578], ["Ga", 0.3333, 0.0005, 0.0595], ["Ga", 0.1672, 0.167, 0.0578], ["Ga", 0.3331, 0.5003, 0.0576], ["Ga", 0.5001, 0.833, 0.0584], ["Ga", 0.5008, 0.3334, 0.059], ["Ga", 0.6673, 0.6656, 0.0588], ["Ga", 0.8334, 0.9993, 0.0594], ["Ga", 0.6667, 0.1672, 0.0581], ["Ga", 0.8324, 0.5003, 0.0582], ["Ga", 0.9987, 0.8314, 0.0581], ["Ga", 0.0, 0.3339, 0.0584], ["N", 0.0, 0.5, 0.0728], ["N", 0.1667, 0.8333, 0.0728], ["N", 0.0, 0.0, 0.0728], ["N", 0.1667, 0.3333, 0.0728], ["N", 0.3333, 0.6667, 0.0728], ["N", 0.3333, 0.1667, 0.0728], ["N", 0.5, 0.5, 0.0728], ["N", 0.6667, 0.8333, 0.0728], ["N", 0.5, 0.0, 0.0728], ["N", 0.6667, 0.3333, 0.0728], ["N", 0.8333, 0.6667, 0.0728], ["N", 0.8333, 0.1667, 0.0728], ["Ga", 0.0, 0.5, 0.1168], ["Ga", 0.1667, 0.8333, 0.1168], ["Ga", 0.0, 0.0, 0.1168], ["Ga", 0.1667, 0.3333, 0.1168], ["Ga", 0.3333, 0.6667, 0.1168], ["Ga", 0.3333, 0.1667, 0.1168], ["Ga", 0.5, 0.5, 0.1168], ["Ga", 0.6667, 0.8333, 0.1168], ["Ga", 0.5, 0.0, 0.1168], ["Ga", 0.6667, 0.3333, 0.1168], ["Ga", 0.8333, 0.6667, 0.1168], ["Ga", 0.8333, 0.1667, 0.1168], ["N", 0.1667, 0.6667, 0.1312], ["N", 0.3333, 1.0, 0.1312], ["N", 0.1667, 0.1667, 0.1312], ["N", 0.3333, 0.5, 0.1312], ["N", 0.5, 0.8333, 0.1312], ["N", 0.5, 0.3333, 0.1312], ["N", 0.6667, 0.6667, 0.1312], ["N", 0.8333, 1.0, 0.1312], ["N", 0.6667, 0.1667, 0.1312], ["N", 0.8333, 0.5, 0.1312], ["N", 0.0, 0.8333, 0.1312], ["N", 1.0, 0.3333, 0.1312], ["Ga", 0.1667, 0.6667, 0.1752], ["Ga", 0.3333, 1.0, 0.1752], ["Ga", 0.1667, 0.1667, 0.1752], ["Ga", 0.3333, 0.5, 0.1752], ["Ga", 0.5, 0.8333, 0.1752], ["Ga", 0.5, 0.3333, 0.1752], ["Ga", 0.6667, 0.6667, 0.1752], ["Ga", 0.8333, 1.0, 0.1752], ["Ga", 0.6667, 0.1667, 0.1752], ["Ga", 0.8333, 0.5, 0.1752], ["Ga", 0.0, 0.8333, 0.1752], ["Ga", 1.0, 0.3333, 0.1752], ["N", 0.0, 0.5, 0.1896], ["N", 0.1667, 0.8333, 0.1896], ["N", 0.0, 0.0, 0.1896], ["N", 0.1667, 0.3333, 0.1896], ["N", 0.3333, 0.6667, 0.1896], ["N", 0.3333, 0.1667, 0.1896], ["N", 0.5, 0.5, 0.1896], ["N", 0.6667, 0.8333, 0.1896], ["N", 0.5, 0.0, 0.1896], ["N", 0.6667, 0.3333, 0.1896], ["N", 0.8333, 0.6667, 0.1896], ["N", 0.8333, 0.1667, 0.1896], ["Ga", 0.0, 0.5, 0.2337], ["Ga", 0.1667, 0.8333, 0.2337], ["Ga", 0.0, 0.0, 0.2337], ["Ga", 0.1667, 0.3333, 0.2337], ["Ga", 0.3333, 0.6667, 0.2337], ["Ga", 0.3333, 0.1667, 0.2337], ["Ga", 0.5, 0.5, 0.2337], ["Ga", 0.6667, 0.8333, 0.2337], ["Ga", 0.5, 0.0, 0.2337], ["Ga", 0.6667, 0.3333, 0.2337], ["Ga", 0.8333, 0.6667, 0.2337], ["Ga", 0.8333, 0.1667, 0.2337], ["N", 0.1667, 0.6667, 0.2481], ["N", 0.3333, 1.0, 0.2481], ["N", 0.1667, 0.1667, 0.2481], ["N", 0.3333, 0.5, 0.2481], ["N", 0.5, 0.8333, 0.2481], ["N", 0.5, 0.3333, 0.2481], ["N", 0.6667, 0.6667, 0.2481], ["N", 0.8333, 1.0, 0.2481], ["N", 0.6667, 0.1667, 0.2481], ["N", 0.8333, 0.5, 0.2481], ["N", 0.0, 0.8333, 0.2481], ["N", 1.0, 0.3333, 0.2481], ["H", 0.3333, 1.0, 0.271], ["H", 0.1667, 0.1667, 0.271], ["H", 0.3333, 0.5, 0.271], ["H", 0.5, 0.8333, 0.271], ["H", 0.6667, 0.6667, 0.271], ["H", 0.6667, 0.1667, 0.271], ["H", 0.8333, 0.5, 0.271], ["H", 0.0, 0.8333, 0.271], ["H", 1.0, 0.3333, 0.271], ["O", 0.4672, 0.9888, 0.9593], ["Y", 0.4396, 0.5651, 0.7147], ["Be", 0.3138, 0.4333, 0.8009], ["Be", 0.4906, 0.814, 0.6833], ["O", 0.6372, 0.849, 0.8677], ["Be", 0.1559, 0.7455, 0.8714], ["Be", 0.433, 0.2046, 0.8936], ["O", 0.3994, 0.4732, 0.878], ["O", 0.4493, 0.4254, 0.8053], ["Be", 0.3813, 0.8208, 0.7425], ["Be", 0.9942, 0.7853, 0.7732], ["Be", 0.8236, 0.928, 0.946], ["O", 0.9233, 0.9679, 0.8562], ["Be", 0.7449, 0.8062, 0.6955], ["O", 0.8368, 0.1239, 0.96], ["Be", 0.2701, 0.3938, 0.8582], ["Be", 0.9777, 0.2374, 0.9442], ["O", 0.4406, 0.9498, 0.7675], ["O", 0.4827, 0.1953, 0.8613], ["O", 0.7104, 0.1818, 0.8865], ["O", 0.9419, 0.2202, 0.7412], ["O", 0.8456, 0.1708, 0.6742], ["O", 0.9828, 0.6959, 0.8025], ["O", 0.7049, 0.0011, 0.7686], ["O", 0.681, 0.6852, 0.806], ["O", 0.6843, 0.342, 0.956], ["Be", 0.6429, 0.6418, 0.9488], ["Y", 0.3289, 0.9933, 0.6941], ["O", 0.4832, 0.7956, 0.8085], ["O", 0.1973, 0.3897, 0.7771], ["Be", 0.696, 0.2277, 0.8026], ["Be", 0.6005, 0.3541, 0.7521], ["O", 0.5312, 0.4882, 0.9611], ["O", 0.5207, 0.3551, 0.9095], ["O", 0.4777, 0.4692, 0.675], ["O", 0.1579, 0.8764, 0.7682], ["O", 0.7989, 0.9131, 0.9109], ["Be", 0.196, 0.9938, 0.8975], ["Be", 0.0287, 0.8575, 0.6811], ["O", 0.284, 0.492, 0.8304], ["O", 0.1255, 0.1345, 0.7555], ["Y", 0.5284, 0.6411, 0.8421], ["O", 0.3604, 0.1852, 0.6731], ["O", 0.1295, 0.2531, 0.8561], ["Y", 0.1424, 0.5206, 0.9318], ["O", 0.5428, 0.8923, 0.9168], ["Be", 0.0766, 0.2457, 0.7644], ["O", 0.8359, 0.3999, 0.7333], ["O", 0.9983, 0.6993, 0.8658], ["O", 0.1092, 0.487, 0.732], ["O", 0.1104, 0.9371, 0.7122], ["O", 0.9883, 0.4594, 0.67], ["Be", 0.0137, 0.0424, 0.7796], ["O", 0.2831, 0.8648, 0.8534], ["O", 0.6891, 0.8031, 0.9619], ["O", 0.9314, 0.8855, 0.7828], ["O", 0.6698, 0.675, 0.7169], ["Be", 0.9544, 0.3665, 0.7335], ["Be", 0.8332, 0.497, 0.9443], ["O", 0.8073, 0.6366, 0.9548], ["O", 0.714, 0.6073, 0.8629], ["O", 0.1464, 0.6276, 0.8916], ["O", 0.5005, 0.817, 0.7202], ["Y", 0.0537, 0.1172, 0.7045], ["O", 0.28, 0.0336, 0.812], ["O", 0.9717, 0.9694, 0.9599], ["Be", 0.1148, 0.8271, 0.7343], ["Y", 0.672, 0.1323, 0.9341], ["O", 0.8302, 0.9403, 0.7166], ["Y", 0.5324, 0.9896, 0.861], ["O", 0.3468, 0.0641, 0.9116], ["Y", 0.2261, 0.7647, 0.8003], ["Be", 0.5807, 0.5484, 0.7851], ["Be", 0.0749, 0.9283, 0.9463], ["Y", 0.7761, 0.5474, 0.7096], ["O", 0.3344, 0.6959, 0.9564], ["O", 0.0865, 0.5355, 0.7936], ["Be", 0.6009, 0.262, 0.7015], ["Y", 0.1565, 0.6282, 0.6944], ["Y", 0.8557, 0.715, 0.9038], ["O", 0.686, 0.3428, 0.6743], ["O", 0.8466, 0.2736, 0.793], ["O", 0.1979, 0.9325, 0.9634], ["O", 0.1176, 0.3066, 0.6725], ["Be", 0.8758, 0.2901, 0.8872], ["O", 0.3539, 0.6632, 0.674], ["O", 0.1227, 0.3323, 0.9585], ["O", 0.1845, 0.0435, 0.8658], ["O", 0.3611, 0.1442, 0.7581], ["O", 0.021, 0.9856, 0.6668], ["O", 0.2512, 0.81, 0.7238], ["O", 0.3066, 0.3125, 0.7188], ["Be", 0.9829, 0.3164, 0.6735], ["O", 0.9785, 0.5167, 0.9594], ["O", 0.9776, 0.1478, 0.7934], ["Be", 0.8474, 0.1478, 0.7751], ["Be", 0.2804, 0.2113, 0.7445], ["O", 0.6715, 0.5003, 0.7662], ["Be", 0.7995, 0.9328, 0.876], ["O", 0.0638, 0.8907, 0.9135], ["Be", 0.5627, 0.96, 0.7903], ["O", 0.9549, 0.693, 0.7421], ["O", 0.8542, 0.511, 0.9078], ["Be", 0.508, 0.4938, 0.9015], ["O", 0.5427, 0.1182, 0.7185], ["Be", 0.6259, 0.8119, 0.906], ["Be", 0.3485, 0.0461, 0.9478], ["O", 0.3094, 0.6786, 0.7644], ["Be", 0.9832, 0.5531, 0.8815], ["O", 0.5026, 0.618, 0.7655], ["Be", 0.4377, 0.6965, 0.781], ["O", 0.4036, 0.199, 0.9615], ["Y", 0.8648, 0.4874, 0.7803], ["O", 0.8675, 0.7165, 0.6744], ["O", 0.9273, 0.4055, 0.8628], ["O", 0.702, 0.3631, 0.8208], ["Be", 0.4173, 0.3243, 0.6932], ["O", 0.4879, 0.951, 0.6712], ["Y", 0.7267, 0.8096, 0.7591], ["Y", 0.878, 0.7679, 0.8307], ["O", 0.9552, 0.2984, 0.9155], ["Y", 0.4729, 0.2424, 0.8115], ["Y", 0.0378, 0.3486, 0.8223], ["Be", 0.493, 0.1045, 0.7534], ["Be", 0.44, 0.8437, 0.9433], ["Be", 0.257, 0.9916, 0.8448], ["O", 0.6455, 0.8307, 0.6729], ["O", 0.5963, 0.0765, 0.8173], ["Y", 0.6985, 0.0423, 0.712], ["Be", 0.5252, 0.3464, 0.947], ["O", 0.5572, 0.3554, 0.719], ["O", 0.1451, 0.8094, 0.6689], ["Y", 0.7008, 0.3922, 0.8683], ["Be", 0.2608, 0.0202, 0.7779], ["Be", 0.1739, 0.5215, 0.765], ["O", 0.6039, 0.2371, 0.7726], ["O", 0.6078, 0.6495, 0.9141], ["Be", 0.0777, 0.0947, 0.8591]]}, "structure_after_r2scan": {"lattice_angstrom": [[9.567, 5.524, 0.0], [-9.567, 5.524, 0.0], [0.0, 0.0, 44.46]], "sites_fractional": [["Ga", 0.9949, 0.493, 0.6283], ["Ga", 0.1663, 0.833, 0.6276], ["Ga", 0.0003, 0.9979, 0.6274], ["Ga", 0.1634, 0.3277, 0.6315], ["Ga", 0.3356, 0.6621, 0.6311], ["Ga", 0.3369, 0.1718, 0.6314], ["Ga", 0.4984, 0.4954, 0.634], ["Ga", 0.6651, 0.8324, 0.6317], ["Ga", 0.4982, 0.9944, 0.6308], ["Ga", 0.6691, 0.3345, 0.6334], ["Ga", 0.8407, 0.6709, 0.6326], ["Ga", 0.8283, 0.16, 0.6312], ["N", 0.1679, 0.6626, 0.6169], ["N", 0.3356, 0.0029, 0.6167], ["N", 0.1697, 0.1671, 0.616], ["N", 0.3319, 0.495, 0.6176], ["N", 0.4986, 0.8286, 0.616], ["N", 0.5041, 0.3353, 0.6171], ["N", 0.6672, 0.6647, 0.6193], ["N", 0.8299, 0.9968, 0.6163], ["N", 0.6644, 0.1646, 0.6177], ["N", 0.8323, 0.5012, 0.6168], ["N", 0.9998, 0.8307, 0.6141], ["N", 0.9959, 0.3259, 0.6155], ["Ga", 0.1673, 0.6658, 0.5726], ["Ga", 0.3344, 0.0016, 0.5727], ["Ga", 0.168, 0.1676, 0.5725], ["Ga", 0.3334, 0.499, 0.5734], ["Ga", 0.4999, 0.8328, 0.5725], ["Ga", 0.5011, 0.3342, 0.5734], ["Ga", 0.6667, 0.666, 0.5741], ["Ga", 0.8321, 0.9997, 0.5725], ["Ga", 0.6666, 0.1671, 0.5734], ["Ga", 0.8323, 0.5003, 0.573], ["Ga", 0.9991, 0.8321, 0.5715], ["Ga", 0.9996, 0.3317, 0.5723], ["N", 0.0, 0.5, 0.5583], ["N", 0.1667, 0.8333, 0.5583], ["N", 0.0, 0.0, 0.5583], ["N", 0.1667, 0.3333, 0.5583], ["N", 0.3333, 0.6667, 0.5583], ["N", 0.3333, 0.1667, 0.5583], ["N", 0.5, 0.5, 0.5583], ["N", 0.6667, 0.8333, 0.5583], ["N", 0.5, 0.0, 0.5583], ["N", 0.6667, 0.3333, 0.5583], ["N", 0.8333, 0.6667, 0.5583], ["N", 0.8333, 0.1667, 0.5583], ["Ga", 0.0, 0.5, 0.5142], ["Ga", 0.1667, 0.8333, 0.5142], ["Ga", 0.0, 0.0, 0.5142], ["Ga", 0.1667, 0.3333, 0.5142], ["Ga", 0.3333, 0.6667, 0.5142], ["Ga", 0.3333, 0.1667, 0.5142], ["Ga", 0.5, 0.5, 0.5142], ["Ga", 0.6667, 0.8333, 0.5142], ["Ga", 0.5, 0.0, 0.5142], ["Ga", 0.6667, 0.3333, 0.5142], ["Ga", 0.8333, 0.6667, 0.5142], ["Ga", 0.8333, 0.1667, 0.5142], ["N", 0.1667, 0.6667, 0.4998], ["N", 0.3333, 1.0, 0.4998], ["N", 0.1667, 0.1667, 0.4998], ["N", 0.3333, 0.5, 0.4998], ["N", 0.5, 0.8333, 0.4998], ["N", 0.5, 0.3333, 0.4998], ["N", 0.6667, 0.6667, 0.4998], ["N", 0.8333, 1.0, 0.4998], ["N", 0.6667, 0.1667, 0.4998], ["N", 0.8333, 0.5, 0.4998], ["N", 0.0, 0.8333, 0.4998], ["N", 1.0, 0.3333, 0.4998], ["Ga", 0.1667, 0.6667, 0.4558], ["Ga", 0.3333, 1.0, 0.4558], ["Ga", 0.1667, 0.1667, 0.4558], ["Ga", 0.3333, 0.5, 0.4558], ["Ga", 0.5, 0.8333, 0.4558], ["Ga", 0.5, 0.3333, 0.4558], ["Ga", 0.6667, 0.6667, 0.4558], ["Ga", 0.8333, 1.0, 0.4558], ["Ga", 0.6667, 0.1667, 0.4558], ["Ga", 0.8333, 0.5, 0.4558], ["Ga", 0.0, 0.8333, 0.4558], ["Ga", 1.0, 0.3333, 0.4558], ["N", 0.0, 0.5, 0.4414], ["N", 0.1667, 0.8333, 0.4414], ["N", 0.0, 0.0, 0.4414], ["N", 0.1667, 0.3333, 0.4414], ["N", 0.3333, 0.6667, 0.4414], ["N", 0.3333, 0.1667, 0.4414], ["N", 0.5, 0.5, 0.4414], ["N", 0.6667, 0.8333, 0.4414], ["N", 0.5, 0.0, 0.4414], ["N", 0.6667, 0.3333, 0.4414], ["N", 0.8333, 0.6667, 0.4414], ["N", 0.8333, 0.1667, 0.4414], ["Ga", 0.0, 0.5, 0.3974], ["Ga", 0.1667, 0.8333, 0.3974], ["Ga", 0.0, 0.0, 0.3974], ["Ga", 0.1667, 0.3333, 0.3974], ["Ga", 0.3333, 0.6667, 0.3974], ["Ga", 0.3333, 0.1667, 0.3974], ["Ga", 0.5, 0.5, 0.3974], ["Ga", 0.6667, 0.8333, 0.3974], ["Ga", 0.5, 0.0, 0.3974], ["Ga", 0.6667, 0.3333, 0.3974], ["Ga", 0.8333, 0.6667, 0.3974], ["Ga", 0.8333, 0.1667, 0.3974], ["N", 0.1667, 0.6667, 0.383], ["N", 0.3333, 1.0, 0.383], ["N", 0.1667, 0.1667, 0.383], ["N", 0.3333, 0.5, 0.383], ["N", 0.5, 0.8333, 0.383], ["N", 0.5, 0.3333, 0.383], ["N", 0.6667, 0.6667, 0.383], ["N", 0.8333, 1.0, 0.383], ["N", 0.6667, 0.1667, 0.383], ["N", 0.8333, 0.5, 0.383], ["N", 0.0, 0.8333, 0.383], ["N", 1.0, 0.3333, 0.383], ["H", 0.3333, 1.0, 0.3601], ["H", 0.1667, 0.1667, 0.3601], ["H", 0.3333, 0.5, 0.3601], ["H", 0.5, 0.8333, 0.3601], ["H", 0.6667, 0.6667, 0.3601], ["H", 0.6667, 0.1667, 0.3601], ["H", 0.8333, 0.5, 0.3601], ["H", 0.0, 0.8333, 0.3601], ["H", 1.0, 0.3333, 0.3601], ["Ga", 0.9977, 0.5036, 0.0004], ["Ga", 0.1703, 0.8476, 1.0], ["Ga", 0.997, 0.9982, 0.0008], ["Ga", 0.163, 0.334, 0.9986], ["Ga", 0.3344, 0.6736, 0.9983], ["Ga", 0.3402, 0.1742, 0.0004], ["Ga", 0.5022, 0.5003, 0.0016], ["Ga", 0.6677, 0.8307, 0.0025], ["Ga", 0.4945, 0.0009, 0.0017], ["Ga", 0.6685, 0.3378, 0.9991], ["Ga", 0.8327, 0.6658, 0.9973], ["Ga", 0.8354, 0.1644, 0.0017], ["N", 0.1681, 0.6745, 0.0129], ["N", 0.3357, 0.0068, 0.0165], ["N", 0.1672, 0.1686, 0.0129], ["N", 0.3319, 0.5032, 0.0126], ["N", 0.5009, 0.8358, 0.0142], ["N", 0.505, 0.3374, 0.016], ["N", 0.6694, 0.666, 0.0155], ["N", 0.8329, 0.9992, 0.0159], ["N", 0.6672, 0.1679, 0.0129], ["N", 0.8321, 0.5019, 0.0147], ["N", 0.9972, 0.8315, 0.0143], ["N", 0.9984, 0.3356, 0.0147], ["Ga", 0.167, 0.6682, 0.0576], ["Ga", 0.3332, 0.0008, 0.0593], ["Ga", 0.167, 0.1671, 0.0577], ["Ga", 0.3328, 0.5005, 0.0576], ["Ga", 0.4997, 0.8333, 0.0584], ["Ga", 0.5011, 0.3338, 0.059], ["Ga", 0.668, 0.6661, 0.0587], ["Ga", 0.8335, 0.9998, 0.0592], ["Ga", 0.6667, 0.1675, 0.058], ["Ga", 0.8328, 0.5007, 0.0581], ["Ga", 0.9989, 0.832, 0.058], ["Ga", 0.0001, 0.3341, 0.0584], ["N", 0.0, 0.5, 0.0728], ["N", 0.1667, 0.8333, 0.0728], ["N", 0.0, 0.0, 0.0728], ["N", 0.1667, 0.3333, 0.0728], ["N", 0.3333, 0.6667, 0.0728], ["N", 0.3333, 0.1667, 0.0728], ["N", 0.5, 0.5, 0.0728], ["N", 0.6667, 0.8333, 0.0728], ["N", 0.5, 0.0, 0.0728], ["N", 0.6667, 0.3333, 0.0728], ["N", 0.8333, 0.6667, 0.0728], ["N", 0.8333, 0.1667, 0.0728], ["Ga", 0.0, 0.5, 0.1168], ["Ga", 0.1667, 0.8333, 0.1168], ["Ga", 0.0, 0.0, 0.1168], ["Ga", 0.1667, 0.3333, 0.1168], ["Ga", 0.3333, 0.6667, 0.1168], ["Ga", 0.3333, 0.1667, 0.1168], ["Ga", 0.5, 0.5, 0.1168], ["Ga", 0.6667, 0.8333, 0.1168], ["Ga", 0.5, 0.0, 0.1168], ["Ga", 0.6667, 0.3333, 0.1168], ["Ga", 0.8333, 0.6667, 0.1168], ["Ga", 0.8333, 0.1667, 0.1168], ["N", 0.1667, 0.6667, 0.1312], ["N", 0.3333, 1.0, 0.1312], ["N", 0.1667, 0.1667, 0.1312], ["N", 0.3333, 0.5, 0.1312], ["N", 0.5, 0.8333, 0.1312], ["N", 0.5, 0.3333, 0.1312], ["N", 0.6667, 0.6667, 0.1312], ["N", 0.8333, 1.0, 0.1312], ["N", 0.6667, 0.1667, 0.1312], ["N", 0.8333, 0.5, 0.1312], ["N", 0.0, 0.8333, 0.1312], ["N", 1.0, 0.3333, 0.1312], ["Ga", 0.1667, 0.6667, 0.1752], ["Ga", 0.3333, 1.0, 0.1752], ["Ga", 0.1667, 0.1667, 0.1752], ["Ga", 0.3333, 0.5, 0.1752], ["Ga", 0.5, 0.8333, 0.1752], ["Ga", 0.5, 0.3333, 0.1752], ["Ga", 0.6667, 0.6667, 0.1752], ["Ga", 0.8333, 1.0, 0.1752], ["Ga", 0.6667, 0.1667, 0.1752], ["Ga", 0.8333, 0.5, 0.1752], ["Ga", 0.0, 0.8333, 0.1752], ["Ga", 1.0, 0.3333, 0.1752], ["N", 0.0, 0.5, 0.1896], ["N", 0.1667, 0.8333, 0.1896], ["N", 0.0, 0.0, 0.1896], ["N", 0.1667, 0.3333, 0.1896], ["N", 0.3333, 0.6667, 0.1896], ["N", 0.3333, 0.1667, 0.1896], ["N", 0.5, 0.5, 0.1896], ["N", 0.6667, 0.8333, 0.1896], ["N", 0.5, 0.0, 0.1896], ["N", 0.6667, 0.3333, 0.1896], ["N", 0.8333, 0.6667, 0.1896], ["N", 0.8333, 0.1667, 0.1896], ["Ga", 0.0, 0.5, 0.2337], ["Ga", 0.1667, 0.8333, 0.2337], ["Ga", 0.0, 0.0, 0.2337], ["Ga", 0.1667, 0.3333, 0.2337], ["Ga", 0.3333, 0.6667, 0.2337], ["Ga", 0.3333, 0.1667, 0.2337], ["Ga", 0.5, 0.5, 0.2337], ["Ga", 0.6667, 0.8333, 0.2337], ["Ga", 0.5, 0.0, 0.2337], ["Ga", 0.6667, 0.3333, 0.2337], ["Ga", 0.8333, 0.6667, 0.2337], ["Ga", 0.8333, 0.1667, 0.2337], ["N", 0.1667, 0.6667, 0.2481], ["N", 0.3333, 1.0, 0.2481], ["N", 0.1667, 0.1667, 0.2481], ["N", 0.3333, 0.5, 0.2481], ["N", 0.5, 0.8333, 0.2481], ["N", 0.5, 0.3333, 0.2481], ["N", 0.6667, 0.6667, 0.2481], ["N", 0.8333, 1.0, 0.2481], ["N", 0.6667, 0.1667, 0.2481], ["N", 0.8333, 0.5, 0.2481], ["N", 0.0, 0.8333, 0.2481], ["N", 1.0, 0.3333, 0.2481], ["H", 0.3333, 1.0, 0.271], ["H", 0.1667, 0.1667, 0.271], ["H", 0.3333, 0.5, 0.271], ["H", 0.5, 0.8333, 0.271], ["H", 0.6667, 0.6667, 0.271], ["H", 0.6667, 0.1667, 0.271], ["H", 0.8333, 0.5, 0.271], ["H", 0.0, 0.8333, 0.271], ["H", 1.0, 0.3333, 0.271], ["O", 0.4648, 0.9945, 0.9593], ["Y", 0.4305, 0.569, 0.7146], ["Be", 0.3051, 0.4423, 0.7994], ["Be", 0.4831, 0.8231, 0.684], ["O", 0.6336, 0.8598, 0.8671], ["Be", 0.1492, 0.7516, 0.8732], ["Be", 0.4312, 0.2159, 0.8943], ["O", 0.3939, 0.4708, 0.8748], ["O", 0.437, 0.4282, 0.8037], ["Be", 0.3707, 0.8262, 0.743], ["Be", 0.9913, 0.7946, 0.7753], ["Be", 0.8145, 0.929, 0.9457], ["O", 0.9183, 0.977, 0.8564], ["Be", 0.7299, 0.82, 0.6978], ["O", 0.8351, 0.1312, 0.9595], ["Be", 0.2634, 0.4003, 0.8555], ["Be", 0.9786, 0.2412, 0.9436], ["O", 0.4293, 0.9637, 0.7678], ["O", 0.4849, 0.205, 0.8628], ["O", 0.7109, 0.1885, 0.8873], ["O", 0.935, 0.2288, 0.7403], ["O", 0.8454, 0.1743, 0.6739], ["O", 0.9733, 0.7004, 0.8043], ["O", 0.6948, 0.0077, 0.7689], ["O", 0.6722, 0.6883, 0.8074], ["O", 0.6834, 0.3484, 0.9562], ["Be", 0.5925, 0.6515, 0.9472], ["Y", 0.3296, 0.0081, 0.6974], ["O", 0.4767, 0.8067, 0.8087], ["O", 0.1879, 0.3973, 0.776], ["Be", 0.6871, 0.2371, 0.803], ["Be", 0.5885, 0.3666, 0.7524], ["O", 0.5286, 0.5006, 0.9606], ["O", 0.5185, 0.3667, 0.9096], ["O", 0.4727, 0.4753, 0.675], ["O", 0.1541, 0.8745, 0.7698], ["O", 0.7886, 0.9127, 0.911], ["Be", 0.1916, 0.0039, 0.8962], ["Be", 0.0286, 0.8598, 0.681], ["O", 0.2769, 0.5043, 0.8288], ["O", 0.1195, 0.1422, 0.7549], ["Y", 0.519, 0.6527, 0.8418], ["O", 0.3522, 0.1898, 0.6732], ["O", 0.1259, 0.2592, 0.8531], ["Y", 0.1486, 0.5211, 0.9312], ["O", 0.5335, 0.9018, 0.9153], ["Be", 0.0691, 0.252, 0.7633], ["O", 0.8328, 0.411, 0.7329], ["O", 0.9905, 0.7006, 0.8674], ["O", 0.1064, 0.4977, 0.7308], ["O", 0.1022, 0.9395, 0.7126], ["O", 0.9932, 0.4609, 0.6692], ["Be", 0.0137, 0.0511, 0.78], ["O", 0.2735, 0.8679, 0.8542], ["O", 0.6747, 0.8063, 0.9614], ["O", 0.9285, 0.8943, 0.7844], ["O", 0.6632, 0.6853, 0.7167], ["Be", 0.9512, 0.3769, 0.7329], ["Be", 0.8425, 0.5028, 0.9452], ["O", 0.8362, 0.644, 0.9557], ["O", 0.7054, 0.6119, 0.8661], ["O", 0.1444, 0.6326, 0.8923], ["O", 0.4917, 0.8256, 0.7208], ["Y", 0.0458, 0.116, 0.7043], ["O", 0.292, 0.0382, 0.8108], ["O", 0.9619, 0.967, 0.9596], ["Be", 0.107, 0.8314, 0.7356], ["Y", 0.6689, 0.1413, 0.9347], ["O", 0.8236, 0.9478, 0.7184], ["Y", 0.5284, 0.0007, 0.8615], ["O", 0.3403, 0.0741, 0.9112], ["Y", 0.2082, 0.7573, 0.8029], ["Be", 0.5704, 0.5551, 0.7853], ["Be", 0.0697, 0.932, 0.9458], ["Y", 0.7723, 0.56, 0.7106], ["O", 0.338, 0.7008, 0.9561], ["O", 0.0721, 0.5367, 0.7923], ["Be", 0.6106, 0.2773, 0.7022], ["Y", 0.1489, 0.6405, 0.6932], ["Y", 0.8519, 0.7155, 0.9066], ["O", 0.6863, 0.3525, 0.6739], ["O", 0.8348, 0.2792, 0.7922], ["O", 0.1945, 0.9388, 0.9628], ["O", 0.1157, 0.3028, 0.672], ["Be", 0.8768, 0.2955, 0.8873], ["O", 0.3489, 0.6703, 0.6743], ["O", 0.1249, 0.3318, 0.9581], ["O", 0.1814, 0.051, 0.8638], ["O", 0.3486, 0.129, 0.7512], ["O", 0.9994, 0.976, 0.6672], ["O", 0.2427, 0.8146, 0.7241], ["O", 0.3063, 0.3213, 0.7195], ["Be", 0.9847, 0.3183, 0.6734], ["O", 0.9816, 0.5055, 0.9592], ["O", 0.9697, 0.1546, 0.7923], ["Be", 0.838, 0.1539, 0.7749], ["Be", 0.273, 0.2099, 0.7437], ["O", 0.6638, 0.514, 0.7656], ["Be", 0.7951, 0.9399, 0.8764], ["O", 0.0602, 0.9003, 0.9126], ["Be", 0.5547, 0.9701, 0.791], ["O", 0.9453, 0.7021, 0.7439], ["O", 0.8548, 0.5114, 0.9085], ["Be", 0.5038, 0.5007, 0.8986], ["O", 0.5542, 0.134, 0.7188], ["Be", 0.6148, 0.8212, 0.9044], ["Be", 0.3425, 0.0552, 0.9472], ["O", 0.3001, 0.6878, 0.7654], ["Be", 0.9806, 0.556, 0.8826], ["O", 0.496, 0.6294, 0.7661], ["Be", 0.4303, 0.7076, 0.7813], ["O", 0.402, 0.2079, 0.961], ["Y", 0.8541, 0.4952, 0.7801], ["O", 0.8842, 0.7037, 0.6737], ["O", 0.9256, 0.4108, 0.8627], ["O", 0.6968, 0.3732, 0.8214], ["Be", 0.4143, 0.3309, 0.6935], ["O", 0.482, 0.9596, 0.6718], ["Y", 0.7226, 0.8171, 0.7605], ["Y", 0.8689, 0.7716, 0.8326], ["O", 0.9636, 0.3016, 0.9141], ["Y", 0.4658, 0.2527, 0.8144], ["Y", 0.027, 0.3524, 0.821], ["Be", 0.4948, 0.1211, 0.7521], ["Be", 0.4367, 0.8515, 0.9429], ["Be", 0.2516, 0.9936, 0.8432], ["O", 0.6407, 0.8424, 0.6733], ["O", 0.5898, 0.0869, 0.8175], ["Y", 0.6972, 0.0525, 0.7118], ["Be", 0.5235, 0.3576, 0.9466], ["O", 0.5546, 0.3637, 0.7186], ["O", 0.1576, 0.8319, 0.6687], ["Y", 0.7022, 0.4005, 0.8691], ["Be", 0.2926, 0.0075, 0.7754], ["Be", 0.1656, 0.529, 0.7642], ["O", 0.5891, 0.2507, 0.7733], ["O", 0.5764, 0.6556, 0.9131], ["Be", 0.0729, 0.1017, 0.8578]]}, "definitions": "The barrier for holes is the channel's valence edge less the insulator's, and that for electrons is the insulator's conduction edge less the channel's. By our own rule, the glass's valence edge passes over one filled level for every 20 anions, which in oxides usually puts it 0.2 to 0.7 eV under the highest, and with nitrogen can put it further. Its conduction edge passes over up to as many empty levels that are spread over fewer than ten atoms.", "run_times": ["r²SCAN and HSE06 on the channel's crystal (4 atoms): 11 s on 16 vCPUs (Intel Xeon).", "melt, quench and vibrations of the glass with PET-MAD, 6 runs (129 atoms): 2,192 to 3,341 s each on 4 vCPUs (AMD EPYC).", "r²SCAN relaxation of the glass in the DFT code, 6 runs (129 atoms): 73 to 225 s each on 16 vCPUs (AMD EPYC, Intel Xeon).", "levels of the glass in the DFT code, once with HSE06 and twice with dielectric-dependent PBE0, 6 runs (129 atoms): 179 to 435 s each on 16 vCPUs (AMD EPYC, Intel Xeon).", "melt and quench of the insulator on the channel with PET-MAD, 10 runs (306 atoms): 1,515 to 4,765 s each on 16 vCPUs (AMD EPYC).", "r²SCAN relaxation of the stack in the DFT code, 10 runs (396 atoms): 305 to 445 s each on 16 vCPUs (AMD EPYC)."]}